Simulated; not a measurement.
{"formula": "La2CoMnO6", "space_group": "C2/m", "property": "magnetic ordering temperature, exchange couplings and magnons", "method": {"name": "r²SCAN+U (U = 2.3 eV on Co and 1.7 eV on Mn) fit to collinear orders' energies, with a classical Monte Carlo", "program": "The DFT code and UppASD 6.0.2", "known_error": "On oxides and fluorides with a U it was mostly too low, and came within a quarter of the measured ordering temperature for 7 of 9 in our first test but only 1 of 11 in a second, where it gave 0.1 to 2 times the measured one, and it was far too high for a ferromagnetic iodide."}, "notes": ["The couplings are from the energies of collinear orders, with the relaxed crystal held. 14 runs were made, in cells of up to 20 atoms. The k-meshes have 36 to 72 points.", "The Curie–Weiss temperature is much rougher than an ordering temperature, and can have the wrong sign where couplings compete.", "A coupling's neighbours are the number of such pairs that an atom of its first site has, on average.", "With the same couplings, quantum spins S would have mean-field and Curie–Weiss temperatures (S + 1)/S times as large as these classical ones.", "With a U the couplings and magnons may still be too strong. Classical spins order too low, which can hide that in the temperature.", "The remaining notes are on the crystal's structure and ground state.", "In our tests on oxides, the gap in r²SCAN with a U missed measured ones by 0.5 eV on average, and was about as often too wide as too narrow.", "r²SCAN+U can choose the wrong magnetic order, or give one to a crystal that really has none."], "caution": "Some of these results are doubtful; see the notes after them.", "values": {"curie_temperature_K": 289, "mean_field_temperature_K": 404, "curie_weiss_temperature_K": 403, "model_keeps_the_order": true, "magnon_bandwidth_meV": 140, "spin_wave_stiffness_meV_Å2": 169, "exchange_stiffness_pJ_per_m": 3.5, "mean_spins_with_what_they_induce_μB": {"Co": 3.0, "Mn": 3.0}, "chief_couplings": [{"pair": "Co–Mn", "distance_Å": 3.88, "neighbours": 2, "J_meV": 19.9}, {"pair": "Co–Mn", "distance_Å": 3.9, "neighbours": 4, "J_meV": 16.3}, {"pair": "Co–Co", "distance_Å": 5.48, "neighbours": 4, "J_meV": -2.4}, {"pair": "Co–Co", "distance_Å": 5.51, "neighbours": 4, "J_meV": 3.1}, {"pair": "Mn–Mn", "distance_Å": 5.48, "neighbours": 4, "J_meV": -1.1}]}, "measured": ["Measured on La2MnCoO6 (P21/c): Curie temperature 225 K (roughly).", "Measured on La2CoMnO6 (double perovskite, P21/c): Curie temperature 230 K.", "Measured on La2CoMnO6 (double perovskite, P21/c): Curie temperature 226 K."], "structure": {"cell": {"a": 9.514, "b": 5.459, "c": 5.568, "beta": 125.38}, "sites": [["La", "4i", 0.2503, 0, 0.7454], ["Co", "2a", 0, 0, 0], ["Mn", "2d", 0, 0.5, 0.5], ["O", "4i", 0.2601, 0, 0.1859], ["O", "8j", 0.0406, 0.2567, 0.3008]], "relaxed_in": "r²SCAN+U (U = 2.3 eV on Co and 1.7 eV on Mn)", "starting_structure": "a calculated one from the Alexandria database"}, "ground_state": {"method": "r²SCAN+U", "program": "dft", "energy_above_hull_meV_per_atom": 0, "magnetic_order": "ferromagnetic"}, "notes_on_the_results": {"notes": ["They are fitted to E = −Σ J e·e over pairs of unit vectors, so a positive J favours parallel spins. There are 7 couplings, out to 5.5 Å, which take in those of longer bonds. Of the couplings, 2 are too small to tell from none, and taken as none. The fit has no separate term for one bond within that reach, at 5.51 Å, so its coupling is either missing or taken in by others. The fit misses the energies by 0.52 meV per spin, where those energies span 100 meV per spin.", "All of one atom's couplings add up to: Co +108, Mn +100 meV.", "In the model this order is stable against every small turn, so no spiral, canting or other order lies lower.", "The magnons are from linear spin-wave theory without anisotropy. Their stiffness is the geometric mean of three principal values that run from 130 to 230 meV Å²."]}, "run_times": {"this_property": ["r²SCAN+U single point, 9 runs (spin-polarised): from 14 s (10 atoms, 72 k-points) to 35 s (20 atoms, 48 k-points) on 4 vCPUs (AMD EPYC), summing to 3.6 min.", "r²SCAN+U single point, 5 runs (20 atoms, 36 k-points, spin-polarised): 8 to 21 s each on 16 vCPUs, summing to 63 s.", "UppASD, classical Heisenberg Monte Carlo temperature scan with the model's ground state and spin waves (2 spins and 12 couplings per cell, supercells of some thousands of spins): 15 s on 16 vCPUs (Intel Xeon).", "Together these used 35 vCPU-minutes."]}}